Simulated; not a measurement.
{"formula": "Ag2CuIn", "space_group": "I-4m2", "property": "plasma frequency and Fermi velocity", "method": {"name": "r²SCAN", "program": "The DFT code and BoltzTraP2 26.3.1", "known_error": "In our tests on 28 metals, its plasma frequencies missed the measured ones by 13% in the median and were mostly too high, most of all in the magnets Fe and FeSn, at 1.7 and 2.6 times the measured."}, "notes": ["BoltzTraP2 interpolated the bands from 657 irreducible k-points. The sums over the Fermi surface are at 300 K, without spin–orbit coupling. The plasma frequency is Drude's, unscreened. All electrons are taken to have one mean free path λ, which isn't calculated. Correlations that make electrons heavier are left out."], "values": {"plasma_frequency_eV": 8.9, "rms_fermi_velocity_1e5_m_per_s": 13.8, "resistivity_times_mean_free_path_1e-16_ohm_m2": 8.66, "lowest_plasma_frequency_eV": 8.83, "highest_plasma_frequency_eV": 9.05, "resistivity_times_mean_free_path_along_best_axis_1e-16_ohm_m2": 8.38, "resistivity_times_mean_free_path_along_worst_axis_1e-16_ohm_m2": 8.81}, "structure": {"cell": {"a": 4.154, "c": 7.827}, "sites": [["Ag", "2a", 0, 0, 0], ["Ag", "2c", 0, 0.5, 0.25], ["Cu", "2b", 0, 0, 0.5], ["In", "2d", 0, 0.5, 0.75]], "relaxed_in": "r²SCAN", "starting_structure": "a calculated one from the Alexandria database"}, "ground_state": {"method": "r²SCAN", "program": "dft", "energy_above_hull_meV_per_atom": 73, "magnetic_order": "none"}, "notes_on_the_results": {"notes": ["The plasma frequency is 8.83 eV in the ab plane and 9.05 along c, with a root mean square of 8.90. On their own k-mesh, these sums have 0.27 states per eV and atom at the Fermi level.", "The resistivity times λ is 8.81 × 10⁻¹⁶ Ω m² in the ab plane and 8.38 along c, with a harmonic mean of 8.66.", "The remaining notes are on the crystal's structure and ground state.", "The crystal's relaxation began in space group Imm2 with 4 atoms in the primitive cell, and ended within 0.03 Å of the higher symmetry of space group I-4m2."]}, "run_times": {"this_property": ["r²SCAN single point with band energies, 5 runs (4 atoms, 800 k-points): from 13 s (bands at 105 k-points) to 26 s (bands at 657 k-points) on 4 vCPUs (Intel Xeon), summing to 89 s.", "BoltzTraP2, band interpolation and Boltzmann transport, 3 runs (4 atoms, 3 bands): from 7 s (301 irreducible k-points) to 9 s (657 irreducible k-points) on 4 vCPUs (Intel Xeon), summing to 24 s.", "Together these used 7.5 vCPU-minutes."]}}